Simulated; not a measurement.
{"formula": "SrTiF6", "space_group": "R-3", "property": "electronic permittivity and Born charges", "method": {"name": "HSE06 perturbation theory, with the ions held, on the structure from r²SCAN", "program": "dft", "known_error": "In our tests of HSE06 on 19 crystals without moments, the electronic permittivity was typically 2% from the measured one, and at worst 35% too low."}, "notes": ["The indices and the reflectance, at normal incidence, hold well below the gap and above the vibrations, and the polarisability is by Clausius and Mossotti's relation. A single permittivity is a mean over directions, and the single index and the reflectance follow from the mean electronic permittivity. The principal indices are listed lowest first, and the birefringence is their spread.", "Tensors have x along a and y in the plane of a and b, and a Born tensor is that of the atom at its site's listed position, with a row for each direction of the field.", "The structure's stability wasn't tested in HSE06.", "The remaining notes are on the crystal's structure and ground state.", "The gap of a halide in r²SCAN is typically 25 to 35% too narrow, by our tests."], "values": {"electronic_permittivity": 2.05, "refractive_index": 1.43, "principal_refractive_indices": [1.428, 1.428, 1.439], "birefringence": 0.011, "reflectance_below_the_gap": 0.031, "electronic_polarisability_Å3_per_formula_unit": 8.4, "electronic_permittivity_tensor": [[2.04, 0, 0], [0, 2.04, 0], [0, 0, 2.07]], "born_charges_e": [{"site": "Sr", "mean": 2.62, "tensor": [[2.55, -0.24, 0], [0.24, 2.55, 0], [0, 0, 2.74]]}, {"site": "Ti", "mean": 4.46, "tensor": [[4.43, 0.26, 0], [-0.26, 4.43, 0], [0, 0, 4.51]]}, {"site": "F", "mean": -1.18, "tensor": [[-1.17, -0.49, 0.57], [-0.48, -1.15, 0.55], [0.57, 0.54, -1.21]]}]}, "structure": {"cell": {"a": 5.594, "c": 15.029}, "sites": [["Sr", "3a", 0, 0, 0], ["Ti", "3b", 0, 0, 0.5], ["F", "18f", 0.0492, 0.4074, 0.2389]], "relaxed_in": "r²SCAN", "starting_structure": "a guess, made by putting other elements into another crystal's structure, and relaxing or resizing it with learned potentials"}, "ground_state": {"method": "r²SCAN", "program": "dft", "energy_above_hull_meV_per_atom": 13, "magnetic_order": "none"}, "notes_on_the_results": {"notes": ["The remaining notes are on the crystal's structure and ground state.", "The crystal lies 13 meV per atom above another structure of this formula, one built by analogy with a form of BaTiF₆, in space group R-3m."]}, "run_times": {"this_property": ["HSE06 single point (8 atoms, 25 k-points): 5 s on 16 vCPUs (AMD EPYC).", "HSE06 DFPT permittivity and Born charges with their ground state (8 atoms, 25 k-points, further k-points of its own for the field's response): 21 s on 16 vCPUs (Intel Xeon).", "Together these used 6.9 vCPU-minutes."]}}